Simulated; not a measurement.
{"formula": "Tl2AgI3", "space_group": "R-3", "property": "electric field gradients and quadrupole couplings", "method": {"name": "r²SCAN+rVV10", "program": "dft", "known_error": "In our tests on 74 crystals, 83 quadrupole couplings of various elements lay typically 10% from the measured ones, and within 25% four times in five, though small ones can be far off."}, "notes": ["The gradients are for atoms at rest. Vzz is the tensor's principal value of largest size. A coupling is the size of eQVzz/h, for the isotope's tabulated quadrupole moment Q (Stone, IAEA, INDC(NDS)-0833, 2021). A site's number counts its element's sites in the structure's order.", "Spin–orbit coupling is left out, which can move the gradients at and beside Tl and I. In our tests it moved some heavy elements' by next to nothing, and Bi's in Bi₂Se₃ by over half.", "We haven't compared a gradient at Tl with measurement, so the known error doesn't cover it.", "The remaining notes are on the crystal's structure and ground state.", "r²SCAN+rVV10 puts Cu's and Ag's filled d levels too high, so such a compound's gap is typically 1 to 2 eV too narrow, and can close.", "With spin–orbit coupling a gap in r²SCAN+rVV10 is usually too narrow, so it needn't be nearer the real one than the gap without."], "caution": "Some of these results are doubtful; see the notes after them.", "values": {"sites": {"Tl": {"Vzz_1e21_V_per_m2": -5.09, "asymmetry": 0.9}, "Ag1": {"Vzz_1e21_V_per_m2": -0.149, "asymmetry": 0.0}, "Ag2": {"Vzz_1e21_V_per_m2": -3.8, "asymmetry": 0.0}, "I1": {"Vzz_1e21_V_per_m2": -6.73, "asymmetry": 0.0, "Vzz_axis": "along c", "isotope": "127I", "quadrupole_coupling_size_MHz": 112, "highest_NQR_line_MHz": 33.6}, "I2": {"Vzz_1e21_V_per_m2": 19.8, "asymmetry": 0.0, "Vzz_axis": "along c (towards a neighbouring Ag)", "isotope": "127I", "quadrupole_coupling_size_MHz": 330, "highest_NQR_line_MHz": 99.1}, "I3": {"Vzz_1e21_V_per_m2": 13.6, "asymmetry": 0.84, "Vzz_axis": "at 14° to its shortest bond (to Ag)", "isotope": "127I", "quadrupole_coupling_size_MHz": 227, "highest_NQR_line_MHz": 61.6}}}, "structure": {"cell": {"a": 10.412, "c": 19.757}, "sites": [["Tl", "18f", 0.032, 0.4059, 0.076], ["Ag", "3a", 0, 0, 0], ["Ag", "6c", 0, 0, 0.1567], ["I", "3b", 0, 0, 0.5], ["I", "6c", 0, 0, 0.2973], ["I", "18f", 0.0032, 0.2478, 0.9104]], "relaxed_in": "r²SCAN+rVV10", "starting_structure": "a measured one from the Crystallography Open Database"}, "ground_state": {"method": "r²SCAN+rVV10", "program": "dft", "energy_above_hull_meV_per_atom": 0, "magnetic_order": "none"}, "notes_on_the_results": {"notes": ["By Löwdin's projections, I1's p orbital along the axis of Vzz holds 1.78 electrons, and the two across it 1.73 each on average; I2's p orbital along the axis of Vzz holds 1.72 electrons, and the two across it 1.78 each on average; I3's p orbital along the axis of Vzz holds 1.75 electrons, and the two across it 1.78 each on average. These counts move charge from anions to cations, so they compare only between sites with like neighbours, and to about 0.03 electron. In our tests an imbalance of under 0.2 electron followed the gradient poorly.", "Where the asymmetry is near 1, Vzz's sign and axis say little.", "The remaining notes are on the crystal's structure and ground state.", "The ground state's band edges weren't searched for again with spin–orbit coupling, so its gap with that may be too wide."]}, "run_times": {"this_property": ["r²SCAN+rVV10 single point with electric field gradients (18 atoms, 81 k-points): 14 s on 16 vCPUs (AMD EPYC).", "r²SCAN+rVV10 single point (18 atoms, 81 k-points): 25 s on 16 vCPUs (AMD EPYC).", "Together these used 10 vCPU-minutes."]}}